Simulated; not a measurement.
{"formula": "NaHSO4", "space_group": "P2_1/c", "property": "Seebeck coefficient against doping and temperature", "of": {"carriers": "holes"}, "method": {"name": "Boltzmann equation at a constant relaxation time, on r²SCAN's bands with spin–orbit coupling", "program": "The DFT code and BoltzTraP2 26.3.1", "known_error": "In our only tests with gaps over 1 eV in r²SCAN, on three oxides and TiCoSb, whose gaps reach 2.2 eV, it fell short of all 14 measured coefficients, typically by a third. Our checks add no k-points between the lines that a note describes, so a value can occasionally be off by several times what they show, above all where many bands cross near an edge, as in a supercell."}, "notes": ["Each mass is that of one parabolic band with as many holes and the same conductivity or Seebeck coefficient.", "The values without an axis are for grains of all orientations side by side. In so low a symmetry the axes are the conductivity's principal ones, which are found anew at each doping and temperature.", "While one sign of carrier conducts, the coefficient depends on how the relaxation time changes with energy, and not on its length. The second set of values has scattering in proportion to the density of states, which in doped crystals missed measurements by more, nearly always falling short, and sometimes had the wrong sign.", "Doping only moves the Fermi level in the static crystal's bands, which is crude at 10²¹ per cm³. Phonon drag and polarons are left out, and whether the crystal can be so doped or so heated isn't calculated.", "The remaining notes are on the crystal's structure and ground state.", "The gap in r²SCAN is typically 20 to 30% too narrow, by our tests."], "caution": "Some of these results are doubtful; see the notes after them.", "values": {"net_doping_per_cm3": [1e+18, 1e+19, 1e+20, 1e+21], "seebeck_coefficient_microvolt_per_K": {"300 K": [811, 612, 413, 211], "600 K": [838, 640, 441, 240], "900 K": [855, 656, 458, 257]}, "seebeck_coefficient_with_scattering_by_density_of_states_microvolt_per_K": {"300 K": [805, 606, 408, 206], "600 K": [837, 638, 440, 238], "900 K": [855, 656, 458, 257]}, "seebeck_coefficient_by_axis_microvolt_per_K": {"best conducting": {"300 K": [806, 608, 409, 206], "600 K": [834, 635, 436, 235], "900 K": [849, 651, 452, 251]}, "second": {"300 K": [808, 610, 411, 209], "600 K": [834, 636, 437, 236], "900 K": [853, 654, 456, 255]}, "third": {"300 K": [854, 656, 457, 255], "600 K": [875, 676, 478, 277], "900 K": [885, 687, 488, 288]}}, "conductivity_over_relaxation_time_1e18_per_ohm_m_s": {"300 K": [0.0015, 0.015, 0.15, 1.4], "600 K": [0.00083, 0.0083, 0.082, 0.78], "900 K": [0.00055, 0.0055, 0.055, 0.52]}, "conductivity_over_relaxation_time_by_axis_1e18_per_ohm_m_s": {"best conducting": {"300 K": [0.0033, 0.033, 0.33, 3.1], "600 K": [0.0018, 0.018, 0.18, 1.7], "900 K": [0.0012, 0.012, 0.11, 1.1]}, "second": {"300 K": [0.00075, 0.0075, 0.075, 0.7], "600 K": [0.00041, 0.0041, 0.041, 0.39], "900 K": [0.00027, 0.0027, 0.027, 0.25]}, "third": {"300 K": [0.00037, 0.0037, 0.037, 0.37], "600 K": [0.00029, 0.0029, 0.029, 0.28], "900 K": [0.00022, 0.0022, 0.022, 0.22]}}, "fermi_level_below_the_valence_band_top_eV": {"300 K": [-0.2, -0.14, -0.08, -0.02], "600 K": [-0.45, -0.33, -0.21, -0.09], "900 K": [-0.7, -0.52, -0.34, -0.16]}, "conductivity_mass_in_electron_masses": {"300 K": [19, 19, 19, 20], "600 K": [34, 34, 34, 36], "900 K": [51, 51, 52, 54]}, "seebeck_mass_in_electron_masses": {"300 K": [12, 12, 12, 11], "600 K": [7.2, 7.2, 7.2, 6.7], "900 K": [5.5, 5.5, 5.4, 5.2]}, "highest_power_factor_over_relaxation_time_1e10_W_per_m_K2_s": {"300 K": 6.2, "600 K": 4.5, "900 K": 3.4}, "doping_at_that_power_factor_per_cm3": {"300 K": 1e+21, "600 K": 1e+21, "900 K": 1e+21}, "seebeck_coefficient_at_that_power_factor_microvolt_per_K": {"300 K": 211, "600 K": 240, "900 K": 257}, "gap_of_these_bands_eV": 6.46}, "structure": {"cell": {"a": 5.128, "b": 7.522, "c": 9.292, "beta": 113.06}, "sites": [["Na", "4e", 0.0132, 0.0059, 0.2968], ["H", "4e", 0.3885, 0.542, 0.6256], ["S", "4e", 0.4038, 0.2244, 0.0628], ["O", "4e", 0.2291, 0.1237, 0.5607], ["O", "4e", 0.2831, 0.067, 0.1323], ["O", "4e", 0.2983, 0.7447, 0.3349], ["O", "4e", 0.3641, 0.1698, 0.9038]], "relaxed_in": "r²SCAN", "starting_structure": "a calculated one from the Materials Project"}, "ground_state": {"method": "r²SCAN", "program": "dft", "energy_above_hull_meV_per_atom": 0, "magnetic_order": "none"}, "notes_on_the_results": {"notes": ["The holes are so heavy that they may hop rather than move in bands, which the calculation assumes.", "The bands have a gap of 6.46 eV, against a gap of 6.46 eV without spin–orbit coupling.", "Within 0.3 eV of their top, the valence bands have maxima at the zone-boundary point k = (0.5, 0, 0) (one valley), at the zone-boundary point k = (0, 0.5, 0) (one valley, 0.01 eV lower) and at the zone-boundary point k = (0, 0.5, 0.5) (one valley, shared by 2 bands, 0.09 eV lower). Here k is in the reciprocal axes of the conventional cell. Valleys with a barrier of under 15 meV between them count as one. Where two bands cross, the interpolation can make the crossing look like a valley.", "The sums count the calculated bands' states within 1.2 eV of the band edges, with BoltzTraP2's limit on the Fermi function's argument (fd._FD_XMAX) set to 60. For the second set, our script finds the mean squared velocity at each energy in bins of 0.005 meV, on up to eight randomly shifted k-meshes.", "BoltzTraP2 interpolated the bands from 321 k-points that symmetry leaves distinct, and misses further points near the edges by about 1 meV. The crystal's lattice planes lie up to 8.5 Å apart, so each k-point near a band edge was put on a line of 16 across the zone, at right angles to those planes. As a check, the sums were repeated with lines of half as many, and with a Fourier series that is smoother from one line to the next, each time with other random shifts. That changes the given tables of Seebeck coefficients and conductivities by 4% or less, with a coefficient's size taken as at least 86 μV/K and at most 500.", "The highest power factor is sought among the dopings of 10¹⁷ to 10²¹ per cm³ that give the coefficient the carriers' own sign, and leave the Fermi level within 0.5 eV of the gap. At 300, 600 and 900 K it is still rising at one of those limits."]}, "run_times": {"this_property": ["r²SCAN+SOC single point with band energies, 3 runs (28 atoms, 36 k-points): from 15 s (bands at 12 k-points) to 36 s (bands at 73 k-points) on 16 vCPUs (AMD EPYC), summing to 78 s.", "r²SCAN+SOC single point with band energies (28 atoms, 36 k-points, bands at 224 k-points): 2.6 min on 16 vCPUs (Intel Xeon).", "BoltzTraP2, band interpolation and Boltzmann transport, 3 runs (28 atoms, 14 bands): from 22 s (321 irreducible k-points) to 27 s (181 irreducible k-points) on 4 vCPUs (AMD EPYC), summing to 71 s.", "BoltzTraP2, band interpolation and search for valleys (28 atoms, 14 bands, 103 irreducible k-points): 2 s on 4 vCPUs (AMD EPYC).", "Together these used 68 vCPU-minutes."]}}